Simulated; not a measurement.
{"formula": "Sr2TiO(PO4)2", "space_group": "Cc", "property": "point defect", "of": {"defect": "interstitial Sr"}, "method": {"name": "r²SCAN supercell at one k-point, searched from several starting structures in PBEsol, relaxed in VASP, given its energies by single points in our DFT code, corrected for its size, and set against HSE06's band edges", "program": "VASP 6.6.1 for the supercells' structures, with our DFT code for their energies, our DFT code for the band edges and the permittivity, and pydefect 0.10.1 for the correction", "known_error": "This sort of defect wasn't checked systematically, but donors' levels deeper than 0.1 eV were 0.4 eV from measured ones on average, and anion vacancies' 0.6 eV; formation energies were 0.5 eV off for Schottky and Frenkel pairs, nearly all in halides, and a like calculation of neutral oxygen vacancies was 0.8 eV off. All those tests but the oxygen vacancies' had VASP's energies for the supercells, and not our DFT code's. The cells weren't relaxed again in our DFT code, which would usually change the energies only slightly. A capture's relaxation and emission peak are more sensitive to that."}, "notes": ["Charges from +2 to 0 were calculated, in a supercell of 84 atoms whose images lie 9.8 Å apart. There, at one mean-value k-point, away from Γ, VASP relaxed six defect structures with PBEsol, and then, with r²SCAN, the best at each charge that the defect held. A relaxation stops, often at its first step in the second functional, once it is predicted to gain under 4 meV more in the first or 8 meV in the second, and that gain is counted. One that runs out of steps may have up to 50 meV left. The size correction (after Kumagai and Oba) uses a static permittivity of 12 to 22 by axis.", "Only its likeliest places were calculated, so a lower one may have been missed. Only the nearest neighbours are listed, so longer bonds may be left out. In such a compound of Ti, HSE06's gap may be too wide as well as too narrow, and the levels' depths err with it. The edges' error also passes into the formation energies of charged states, and of those with a shallow or localised carrier.", "The remaining notes are on the crystal's structure and ground state.", "In a wide-gap oxide of Ti, V, Nb, Ta, Mo or W, the gap in r²SCAN is typically 0 to 15% below the measured edge of absorption, by our tests."], "caution": "Some of these results are doubtful; see the notes after them.", "structure": {"cell": {"a": 7.376, "b": 15.866, "c": 6.767, "beta": 120.54}, "sites": [["Sr", "4a", -0.0018, 0.0444, -0.0021], ["Sr", "4a", 0, 0.3758, 0.5], ["Ti", "4a", 0.2342, 0.2474, 0.2357], ["P", "4a", -0.0007, 0.1626, 0.5003], ["P", "4a", -0.0006, 0.4236, 0.0001], ["O", "4a", 0.0017, 0.2075, 0.0037], ["O", "4a", 0.11, 0.1068, 0.7135], ["O", "4a", 0.1219, 0.3643, 0.214], ["O", "4a", 0.1563, 0.2224, 0.4769], ["O", "4a", 0.1628, 0.4769, 0.9858], ["O", "4a", 0.3371, 0.0233, 0.5168], ["O", "4a", 0.3433, 0.2771, 0.0221], ["O", "4a", 0.3774, 0.1349, 0.2853], ["O", "4a", 0.3889, 0.3935, 0.7876]], "relaxed_in": "r²SCAN", "starting_structure": "a calculated one from the Materials Project"}, "values": {"host_band_gap_eV": 4.54, "stable_charges": [2, 1, 0], "further_charges_may_be_stable": true, "transition_levels": [{"charges": "+2/+1", "above_valence_band_eV": 3.19, "below_conduction_band_eV": 1.35, "kind": "electron localised at the defect"}, {"charges": "+1/0", "above_valence_band_eV": null, "below_conduction_band_eV": null}], "formation_energy_with_fermi_level_at_valence_band_top_eV": {"+2": -1.93, "+1": 1.26, "0": null}, "formation_energy_with_fermi_level_in_mid_gap_eV": 2.61, "growth_for_these_energies": {"favours_the_defect": "most", "chemical_potentials_from_elements_at_0_K_eV": {"Sr": -4.04}, "in_equilibrium_with": ["elemental P", "solid TiO₂ from the Materials Project", "solid Sr₃(PO₄)₂ from the Materials Project"]}, "opposite_growth": {"chemical_potentials_from_elements_at_0_K_eV": {"Sr": -6.87}, "in_equilibrium_with": ["O₂ gas at 1000 K and 1 bar", "solid SrTi(PO₄)₂ from the Materials Project"], "adds_to_formation_energy_eV": 2.83}, "unpaired_electrons": {"+2": 0, "+1": 1}, "capture_of_a_carrier": {"charge_before": 1, "captures": "hole", "zero_phonon_line_eV": 3.19, "relaxation_energy_eV": 0.97, "mean_phonon_energy_meV": 89, "huang_rhys_factor": 10.9, "classical_barrier_to_nonradiative_capture_eV": 1.26, "emission_peak_if_radiative_eV": 2.21, "emission_width_at_300_K_eV": 0.72}}, "ground_state": {"method": "r²SCAN", "program": "our DFT code", "energy_above_hull_meV_per_atom": 0, "magnetic_order": "none"}, "notes_on_the_results": {"notes": ["Aligned by the mean electrostatic potential, HSE06's valence-band top lies 0.79 eV below r²SCAN's, and its conduction-band bottom 0.48 eV above r²SCAN's, whose gap is 3.26 eV with the supercell's settings. Unless it is said below, a deep level stays put while those edges move, so its depth changes by that edge's shift.", "The formation energies and levels are from single points in our DFT code with r²SCAN, at the same k-point, on the structures that VASP relaxed: the perfect cell's and the defect's at a charge of +2, and also as the trapped electron distorts it. The elements' energies are our DFT code's too, as the chemical potentials are. The structures, the spins, the orbitals that decide which states count, the band masses and the relaxation that follows a capture are VASP's. So are r²SCAN's own gap and band edges above, and the energy by which the perfect crystal traps a carrier, which therefore compares only roughly with the energies here.", "At the level (+2/+1) the electron is localised on a single Ti (one with 6 O neighbours). Its energy is taken from the orbital that it fills, in the distorted cell with that orbital empty, since r²SCAN would spread it out, and moves with the conduction-band bottom from r²SCAN to HSE06. The level (+1/0) isn't given: a further electron may well be held like the one before it, but this method can't show how deeply. It isn't known whether the defect can turn negative.", "At a charge of +2, it has 6 O at 2.25 to 2.50 Å, and one Sr atom has moved 0.9 Å away from it. At a charge of +1 the defect has the localised electron. 89% of its orbital is on one Ti. The Ti's 6 bonds to O, of 1.84 to 2.34 Å, lengthen by between 0.04 and 0.12 Å.", "From its element at 0 K, whatever else that would form, it costs 4.04 eV less.", "At a charge of +1 the defect can capture a hole from the valence-band top, which frees 3.19 eV. The atoms then move, by 2.0 amu^½ Å in mass-weighted distance, and give 0.97 eV to phonons, so the emission peaks at 2.21 eV. Of that relaxation, 0.39 eV is the correction for the cell's size, mostly for the ions' polarisation beyond it. The motion and its forces are only those within the cell. By the forces that set off that motion, the phonons' mean energy is 89 meV, and so the Huang–Rhys factor is 11. That makes the band 0.69 eV wide at half its height in the cold, and 0.72 eV at 300 K. The two states' parabolas cross 1.3 eV up, which is the classical barrier to capture without light. Any error in HSE06's gap passes into these energies. Stiff modes rule the phonons' mean energy, so the Huang–Rhys factor is a lower bound. The hole is taken from its band's edge, though by this method it first traps itself in this crystal, by 0.93 eV, which would lower the zero-phonon line by as much. In our tests in GaN, this method's emission peaks were 0.15 to 0.9 eV too low.", "By this method an electron also traps itself in the perfect crystal, by 0.80 eV, so no more than the rest of its depth binds it to the defect.", "These numbers aren't settled, and are only for information. With the Fermi level at the valence-band top, the formation energy came out at 5.64 eV or less at a charge of 0. A bound isn't a run's energy, but that of the next charge with a weakly bound carrier added.", "O₂ is taken as no richer than at 1000 K and 1 bar, and all else is at 0 K. With the Fermi level less than 0.96 eV above the valence-band top its energy is below zero, so it would form until it had pushed the Fermi level back."]}, "run_times": {"this_property": ["Our DFT code, r²SCAN single point (28 atoms, 36 k-points): 34 s on 4 vCPUs (Intel Xeon).", "Our DFT code, r²SCAN single point (28 atoms, 120 k-points): 10 s on 16 vCPUs (AMD EPYC).", "Our DFT code, HSE06 single point with band energies (28 atoms, 20 k-points, bands at 1 k-point): 56 s on 16 vCPUs (AMD EPYC).", "Our DFT code, r²SCAN single point with band energies (28 atoms, 60 k-points, bands at 4 k-points): 17 s on 16 vCPUs (Intel Xeon).", "Our DFT code, r²SCAN DFPT Γ-point phonons, permittivity and Born charges with their ground state (28 atoms, 36 k-points, further k-points of its own for the field's response): 4.5 min on 16 vCPUs (Intel Xeon).", "pydefect, finite-size charge corrections, 13 runs: 2 to 8 s each on 4 vCPUs, summing to 49 s.", "Our DFT code, r²SCAN single point, 3 runs (1 k-point): from 35 s (84 atoms) to 58 s (85 atoms, charged cell) on 4 vCPUs (Intel Xeon), summing to 2.4 min.", "Our DFT code, r²SCAN single point with band energies (28 atoms, 60 k-points, bands at 13 k-points): 81 s on 4 vCPUs (Intel Xeon).", "Its runs, timed or not, include those on the perfect crystal, and any on an element, but not those behind its hull of competing phases."]}}